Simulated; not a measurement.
{"formula": "Er5NiPb3", "space_group": "P6_3/mcm", "property": "surface energy and work function", "of": {"face": "(0 0 0 1)", "termination": "half a plane of Er2Ni, with Er3Pb3 at 1.66 Å beneath it as cut"}, "method": {"name": "r²SCAN on a slab", "program": "our DFT code"}, "notes": ["The cut leaves half of one plane on each side, and a face that ends in a whole plane can have very different values.", "The cut breaks 17.1 Er–Pb (3.21 to 3.63 Å), 11.4 Er–Er (3.32 to 3.89 Å), 4.3 Er–Ni (2.70 Å) and 4.3 Pb–Pb (3.77 Å) bonds per nm², for the two new faces together.", "The slab is bare and stoichiometric. A learned potential (PET-OMat) chose its cut and starting positions, from which r²SCAN relaxed it.", "The values leave out spin–orbit coupling.", "The remaining notes are on the crystal's structure and ground state.", "Er is calculated as trivalent, with its 4f electrons held in the core, so their moment and levels are left out. Its PAW file is pslibrary's, regenerated with an added f projector that was set by agreement with VASP.", "The ground state's values with spin–orbit coupling are our DFT code's without it, plus the changes that VASP finds in r²SCAN, since our DFT code can't add it with our PAW files that hold 4f electrons in the core."], "caution": "Some of these results are doubtful; see the notes after them.", "structure": {"cell": {"a": 9.007, "c": 6.637}, "sites": [["Er", "4d", "1/3", "2/3", 0], ["Er", "6g", 0.236, 0, 0.25], ["Ni", "2b", 0, 0, 0], ["Pb", "6g", 0.5997, 0, 0.25]], "relaxed_in": "r²SCAN", "starting_structure": "a calculated one from the Materials Project", "slab": {"atoms": 72, "thickness_A": 13.3, "surface_cell": {"a": 9.01, "b": 15.6, "gamma": 90.0}}}, "values": {"surface_energy_J_per_m2": null, "work_function_eV": null}, "ground_state": {"method": "r²SCAN", "program": "our DFT code", "energy_above_hull_meV_per_atom": 11, "magnetic_order_without_4f_moments": "none"}, "notes_on_the_results": {"notes": ["More than 3.5 Å below the face, neighbouring atoms move 0.5 Å against each other as the slab relaxes, so it may no longer be a piece of this crystal. So its figures are unreliable, and none is given as a value."], "on_the_method": {"known_error": "None applies, since it gives no value."}}, "run_times": {"this_property": ["The learned potential PET-OMat, first guess at the structure, which DFT may not use (18 atoms): 9 s on 4 vCPUs (AMD EPYC).", "The learned potential PET-OMat, screening and relaxations of candidate slabs, 3 runs (at most 112 atoms): from 72 s (1 face) to 5.3 min (12 faces) on 16 vCPUs (AMD EPYC), summing to 9.6 min.", "Our DFT code, r²SCAN relaxation in a fixed cell, 4 runs (cell with vacuum): from 62 s (36 atoms, 16 k-points, 6 steps) to 18 min (108 atoms, 12 k-points, 7 steps) on 16 vCPUs (Intel Xeon), summing to 29 min.", "Our DFT code, r²SCAN single point, 8 runs: from 20 s (18 atoms, 360 k-points) to 16 min (108 atoms, 20 k-points, cell with vacuum) on 16 vCPUs (Intel Xeon), summing to 34 min.", "Together these used 19 vCPU-hours.", "These runs were for 4 cuts of its faces together."]}}